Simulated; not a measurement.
{"formula": "CaNiRhSi2", "space_group": "I-4m2", "property": "orbital make-up of the electronic states", "method": {"name": "r²SCAN, with Löwdin's projections of the states", "program": "our DFT code", "known_error": "In our tests on 61 crystals, our DFT code and VASP agreed within 0.05 eV on a centre and 1 point on a share nine times in ten, but another choice of orbitals often changes a share by 10 to 60% of itself, and typically moves a centre by 0.1 eV, or by 0.3 for an early metal's d and 0.7 for a metal's p."}, "notes": ["Our DFT code projects the states on free atoms' orbitals, made orthogonal by Löwdin's method, and our own script averages over energy, so counts and shares are approximate.", "A shell's centre is the mean energy of the middle 80% of its filled states, over all its element's atoms, and its marks are the means around their 10% and 90% points. Its count includes its share of the bonds, so a formally empty shell has one too.", "Energies are from the Fermi level, and states are counted down to −12 eV, or −17 for Si 3p. A shell may have gaps between its marks, so its centre is a mean and needn't be a level. Weight in a distant band can pull a mark far out, and the centre too.", "Densities of states are of both spins, and are converged to about 5%, except beside narrow peaks and in dips. Those at the Fermi level are averaged over about 0.1 eV, so beside a steep edge they take in its tail.", "The rest of the states lies in shells that aren't named, such as most elements' outer s, or in no orbital, as between the atoms. Most metals' empty p shells aren't projected on, so their neighbours' counts and shares take in part of that weight.", "The empty d shell of Ca is projected on for the shares, and not for the counts.", "The d shell of Ca is wide enough to take in part of the neighbours' states, so its weight at the Fermi level can be too high."], "values": {"filled_shells": {"Ni 3d": {"electrons_per_atom": 8.9, "centre_eV": -2.41, "lower_mark_eV": -3.9, "upper_mark_eV": -1.3}, "Rh 4d": {"electrons_per_atom": 8.5, "centre_eV": -3.46, "lower_mark_eV": -5.5, "upper_mark_eV": -1.5}, "Si 3p": {"electrons_per_atom": 3.1, "centre_eV": -3.64, "lower_mark_eV": -6.3, "upper_mark_eV": -0.8}}, "states_at_the_fermi_level_per_eV_per_atom": 0.55, "mean_states_per_eV_per_atom_in_ranges_from_the_fermi_level": {"−1.5 to 0 eV": 0.44, "−0.3 to 0 eV": 0.55, "0 to 0.3 eV": 0.51, "0 to 1.5 eV": 0.45}, "shares_at_the_fermi_level_percent": {"Si 3p": 28, "Ni 3d": 28, "Rh 4d": 22, "Ca 3d": 12, "the rest": 10}, "states_at_the_fermi_level_per_eV_per_atom_of_its_element": {"Ca 3d": 0.32, "Ni 3d": 0.77, "Rh 4d": 0.62, "Si 3p": 0.39}}, "structure": {"cell": {"a": 3.986, "c": 9.98}, "sites": [["Ca", "2a", 0, 0, 0], ["Ni", "2c", 0, 0.5, 0.25], ["Rh", "2d", 0, 0.5, 0.75], ["Si", "4e", 0, 0, 0.3744]], "relaxed_in": "r²SCAN", "starting_structure": "a calculated one, made by putting other elements into a structure from the Materials Project or the Crystallography Open Database and relaxing it with the learned potential PET-OMat"}, "ground_state": {"method": "r²SCAN", "program": "our DFT code", "energy_above_hull_meV_per_atom": 34, "magnetic_order": "none"}, "notes_on_the_results": {"notes": ["Within 1.5 eV of the Fermi level the density of states, per eV and atom and averaged over about 0.1 eV, is highest (0.61) at −0.10 eV. It stays above half of that from −1.38 to +1.18 eV. Within 1.5 eV of the Fermi level it is lowest (0.29) at +1.40 eV."]}, "run_times": {"this_property": ["Our DFT code, r²SCAN single point with density of states, 2 runs (5 atoms, 10×10×10 k-mesh, 18×18×18 k-mesh for the density of states): 54 s each on 4 vCPUs (AMD EPYC).", "Of these, the runs added for the analysis of the shells (methods run: r²SCAN) used 3.6 vCPU-minutes.", "Of these, the runs added for the analysis of the Fermi level (methods run: r²SCAN) used 3.6 vCPU-minutes.", "A calculation may also rest on runs that weren't added for it."]}}